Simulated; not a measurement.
{"series": "CH3C(CH)(CH3)NH2*, on the clean faces of conductors", "what_changes": "the face", "about": "These values are gathered from the members' own records, and the series may have further members that aren't given here. A pair of members is compared in the methods that have both. The methods disagree on it if two put it in opposite orders, each by more than any stated margin, and it's otherwise too close to tell if one is within that margin. Signs are counted likewise. A percentage is null where the mean size is within the margin. Agreement between methods doesn't show that they're right.", "quantities": [{"quantity": "the energy of 4 CH4(g) + NH3(g) → CH3C(CH)(CH3)NH2* + 5 H2(g), in eV", "methods_and_checks": ["Plane-wave PAW DFT. rev-vdW-DF2 made the structures and vibrations, from starts that learned potentials proposed, and r²SCAN+rVV10, optB88-vdW and RPBE are single points on those structures. optB88-vdW is close kin to rev-vdW-DF2, so their agreement shows little, and RPBE has no dispersion, so it binds large fragments too weakly. A star marks what is adsorbed. Each fragment is alone in its cell on a clean face, where a film that grows is crowded and rough. Energies are electronic, with no zero-point energy unless they say so. Against 9 binding energies of H, O and small molecules on Ru, Rh and Ir, derived from measurements, the mean absolute error was 0.33 eV (29% of the mean size) in rev-vdW-DF2, 0.49 (43%) in r²SCAN+rVV10, 0.33 (29%) in optB88-vdW and 0.29 (25%) in RPBE. In rev-vdW-DF2, all of them were too strong. RPBE's error is mostly that of NH₃ and two alkanes, which it binds too weakly or not at all. In rev-vdW-DF2, 7 differences between them of over 0.2 eV (0.61 on average) were 25% off, and 100% had the right sign. So rev-vdW-DF2 missed our pass mark (0.2 eV and 25%, with differences under 50% off and 85% right in sign). Trends between faces are barely tested. No measured case had a halogen, a precursor or a large ligand, or was on Mo or a compound."], "members": [{"member": "Co(0001)", "rev-vdW-DF2": 2.39, "r²SCAN+rVV10": 2.85, "optB88-vdW": 2.42, "RPBE": 4.42}, {"member": "Cu(111)", "rev-vdW-DF2": 3.55, "r²SCAN+rVV10": 3.66, "optB88-vdW": 3.53, "RPBE": 5.4}, {"member": "Ir(111)", "rev-vdW-DF2": 1.55, "r²SCAN+rVV10": 1.67, "optB88-vdW": 1.59, "RPBE": 3.55}, {"member": "Mo(110)", "rev-vdW-DF2": 1.47, "r²SCAN+rVV10": 1.71, "optB88-vdW": 1.49, "RPBE": 3.39}, {"member": "Ni(111)", "rev-vdW-DF2": 2.31, "r²SCAN+rVV10": 2.59, "optB88-vdW": 2.33, "RPBE": 4.32}, {"member": "Rh(111)", "rev-vdW-DF2": 1.92, "r²SCAN+rVV10": 2.08, "optB88-vdW": 1.93, "RPBE": 3.91}, {"member": "Ru(0001)", "rev-vdW-DF2": 1.76, "r²SCAN+rVV10": 1.95, "optB88-vdW": 1.82, "RPBE": 3.79}, {"member": "W(110)", "rev-vdW-DF2": 1.25, "r²SCAN+rVV10": 1.38, "optB88-vdW": 1.31, "RPBE": 3.16}], "agreement": {"margin": 0.05, "all methods but RPBE": {"on_each_member's_sign": {"agree": 8, "disagree": 0}, "on_each_pair's_order": {"agree": 27, "disagree": 0, "too_close_to_tell": 1}}, "all methods": {"on_each_member's_sign": {"agree": 8, "disagree": 0}, "on_each_pair's_order": {"agree": 27, "disagree": 0, "too_close_to_tell": 1}}, "r²SCAN+rVV10 against rev-vdW-DF2": {"on_each_member's_sign": {"agree": 8, "disagree": 0}, "on_each_pair's_order": {"agree": 27, "disagree": 0, "too_close_to_tell": 1}, "mean_difference": 0.211, "mean_absolute_difference_as_percent_of_the_mean_size": 10.4, "mean_absolute_difference_in_changes_between_members_as_percent_of_their_mean_size": 15.6}, "optB88-vdW against rev-vdW-DF2": {"on_each_member's_sign": {"agree": 8, "disagree": 0}, "on_each_pair's_order": {"agree": 28, "disagree": 0}, "mean_difference": 0.0275, "mean_absolute_difference_as_percent_of_the_mean_size": 1.6, "mean_absolute_difference_in_changes_between_members_as_percent_of_their_mean_size": 3.8}, "RPBE against rev-vdW-DF2": {"on_each_member's_sign": {"agree": 8, "disagree": 0}, "on_each_pair's_order": {"agree": 28, "disagree": 0}, "mean_difference": 1.97, "mean_absolute_difference_as_percent_of_the_mean_size": 97.2, "mean_absolute_difference_in_changes_between_members_as_percent_of_their_mean_size": 9.2}}}]}